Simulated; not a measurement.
{"formula": "Pt6GaSb", "space_group": "P4/mmm", "property": "band gap", "method": {"name": "HSE06, without phonons or spin–orbit coupling, but for the values that name the coupling", "program": "dft", "known_error": "In our tests HSE06 closed several narrow gaps, of up to 0.3 eV, and an optical one of 0.75 eV. A zero can also be false where the real crystal has a lower symmetry."}, "values": {"band_gap_eV": 0.0, "band_gap_with_spin_orbit_eV": 0.0}, "structure": {"cell": {"a": 3.982, "c": 7.95}, "sites": [["Pt", "1a", 0, 0, 0], ["Pt", "1b", 0, 0, 0.5], ["Pt", "4i", 0, 0.5, 0.2409], ["Ga", "1c", 0.5, 0.5, 0], ["Sb", "1d", 0.5, 0.5, 0.5]], "relaxed_in": "r²SCAN", "starting_structure": "a calculated one from the Alexandria database"}, "ground_state": {"method": "r²SCAN", "program": "dft", "energy_above_hull_meV_per_atom": 47, "band_gap_eV": 0.0, "band_gap_with_spin_orbit_eV": 0.0, "magnetic_order": "none"}, "notes_on_the_results": {"notes": ["When HSE06 is made self-consistent with spin–orbit coupling, there is still no gap."]}, "run_times": {"this_property": ["HSE06 single point with band energies (8 atoms, 128 k-points, bands at 3 k-points): 18 s on 16 vCPUs (AMD EPYC).", "r²SCAN+SOC single point with band energies (8 atoms, 216 k-points, with a search for the band edges over many further k-points): 11 s on 16 vCPUs (AMD EPYC).", "HSE06+SOC single point with band energies (8 atoms, 128 k-points, bands at 2 k-points): 78 s on 32 vCPUs (AMD EPYC).", "Together these used 49 vCPU-minutes."]}}